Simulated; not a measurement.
{"formula": "Bi2O3", "space_group": "P-42_1c", "property": "phonon spectrum", "method": {"name": "harmonic phonons by finite displacements in r²SCAN", "program": "The DFT code for the forces and phonopy 4.13 for the interpolation, with our own scripts for the force constants and sums", "known_error": "In our tests of r²SCAN on insulators without moments, the highest optical frequency at Γ, without any longitudinal shift, was typically 1.3% from the measured one (91 crystals) and the entropy at 298 K 1.2% (62), with nine in ten within about 6 and 4%, but one soft polar mode was 30% too low."}, "notes": ["The force constants are from frozen waves at 6 distinct wavevectors, on a superlattice that is at least 11 Å across.", "The LO–TO splitting is from Born charges and ε∞ found by perturbation theory with r²SCAN.", "The optical frequencies at Γ are without the shift of the longitudinal modes.", "The sums over the modes are given whether or not the crystal survives to each temperature, and leave out anharmonicity and thermal expansion.", "An instability between the calculated wavevectors could be missed, as could a weak one to a uniform strain.", "The Debye temperature is that of a Debye spectrum with the same mean frequency, and can lie far from the usual one, which rests on the sound waves.", "The dispersion's lines are in the reciprocal axes of the conventional cell, and run from Γ up to the wave that doubles the primitive cell. A point with * is interpolated, which is least sure for the lowest branches, and can make a real mode imaginary. At ζ = 0 the longitudinal modes have their shift for that direction.", "The vibrations are calculated without spin–orbit coupling, which can shift them with such heavy atoms.", "The remaining notes are on the crystal's structure and ground state.", "A real form can lie above another if it is made at high pressure or temperature. DFT can also misrank two forms, as r²SCAN puts rutile above anatase, and hcp Co above bcc.", "With spin–orbit coupling a gap in r²SCAN is usually too narrow, so it needn't be nearer the real one than the gap without."], "values": {"has_imaginary_modes": false, "highest_frequency_cm-1": 653, "optical_frequencies_at_gamma_cm-1": [30, 48, 48, 51, 60, 60, 71, 71, 71, 80, 85, 87, 87, 101, 101, 120, 120, 123, 126, 145, 161, 161, 162, 166, 175, 179, 179, 181, 187, 224, 224, 237, 237, 264, 270, 270, 280, 311, 316, 332, 361, 361, 392, 459, 467, 467, 477, 487, 495, 506, 506, 553, 558, 612, 612, 634, 634], "highest_longitudinal_frequency_at_gamma_cm-1": 646, "frequencies_at_zone_boundary_cm-1": {"X": [28, 28, 36, 36, 54, 54, 56, 56, 65, 65, 69, 69, 89, 89, 100, 100, 119, 119, 122, 122, 127, 127, 142, 142, 149, 149, 166, 166, 176, 176, 199, 199, 227, 227, 242, 242, 268, 268, 310, 310, 322, 322, 335, 335, 393, 393, 460, 460, 481, 481, 493, 493, 535, 535, 552, 552, 621, 621, 642, 642], "M": [36, 36, 43, 43, 50, 50, 60, 60, 66, 66, 75, 75, 101, 101, 108, 108, 118, 118, 125, 125, 132, 132, 134, 134, 142, 142, 162, 162, 173, 173, 210, 210, 212, 212, 252, 252, 302, 302, 305, 305, 305, 305, 345, 345, 377, 377, 459, 459, 477, 477, 492, 492, 539, 539, 552, 552, 622, 622, 644, 644], "Z": [39, 39, 45, 45, 49, 49, 56, 56, 58, 58, 77, 77, 77, 77, 109, 109, 116, 116, 120, 120, 129, 129, 136, 136, 148, 148, 158, 158, 176, 176, 206, 206, 212, 212, 222, 222, 278, 278, 296, 296, 355, 355, 368, 368, 400, 400, 453, 453, 473, 473, 483, 483, 494, 494, 602, 602, 616, 616, 626, 626], "R": [41, 41, 46, 46, 52, 52, 58, 58, 66, 66, 75, 75, 90, 90, 104, 104, 114, 114, 123, 123, 133, 133, 140, 140, 150, 150, 169, 169, 180, 180, 199, 199, 216, 216, 228, 228, 285, 285, 310, 310, 328, 328, 369, 369, 408, 408, 427, 427, 475, 475, 488, 488, 537, 537, 545, 545, 621, 621, 643, 643], "A": [41, 41, 48, 48, 53, 53, 53, 53, 71, 71, 74, 74, 105, 105, 111, 111, 111, 111, 130, 130, 138, 138, 138, 138, 153, 153, 166, 166, 196, 196, 196, 196, 217, 217, 223, 223, 307, 307, 315, 315, 315, 315, 369, 369, 409, 409, 409, 409, 477, 477, 493, 493, 540, 540, 540, 540, 610, 610, 653, 653]}, "dispersion_cm-1": {"(ζ, 0, 0)": {"ζ = 0": [0, 0, 0, 30, 48, 48, 51, 60, 69, 71, 71, 80, 83, 85, 87, 87, 101, 108, 120, 120, 123, 126, 145, 161, 162, 164, 166, 175, 179, 181, 187, 192, 224, 236, 237, 246, 264, 270, 280, 311, 316, 328, 332, 361, 392, 395, 459, 467, 477, 487, 487, 495, 506, 551, 553, 558, 612, 630, 634, 646], "ζ = 1/4*": [18, 19, 23, 38, 46, 51, 53, 60, 68, 69, 70, 73, 83, 91, 94, 100, 101, 113, 120, 122, 124, 128, 141, 155, 157, 158, 164, 165, 180, 184, 189, 196, 223, 237, 239, 243, 266, 270, 293, 310, 313, 332, 333, 351, 390, 396, 460, 462, 477, 489, 489, 495, 515, 551, 551, 553, 615, 627, 637, 645], "ζ = 1/2": [28, 28, 36, 36, 54, 54, 56, 56, 65, 65, 69, 69, 89, 89, 100, 100, 119, 119, 122, 122, 127, 127, 142, 142, 149, 149, 166, 166, 176, 176, 199, 199, 227, 227, 242, 242, 268, 268, 310, 310, 322, 322, 335, 335, 393, 393, 460, 460, 481, 481, 493, 493, 535, 535, 552, 552, 621, 621, 642, 642]}, "(ζ, ζ, 0)": {"ζ = 0": [0, 0, 0, 30, 48, 48, 51, 60, 69, 71, 71, 80, 83, 85, 87, 87, 101, 108, 120, 120, 123, 126, 145, 161, 162, 164, 166, 175, 179, 181, 187, 192, 224, 236, 237, 246, 264, 270, 280, 311, 316, 328, 332, 361, 392, 395, 459, 467, 477, 487, 487, 495, 506, 551, 553, 558, 612, 630, 634, 646], "ζ = 1/4*": [21, 24, 36, 40, 44, 51, 57, 61, 63, 69, 70, 76, 91, 96, 100, 100, 102, 117, 120, 120, 125, 129, 140, 149, 150, 158, 163, 164, 177, 181, 192, 201, 225, 227, 246, 248, 272, 284, 294, 309, 311, 335, 337, 340, 385, 388, 459, 460, 477, 486, 491, 493, 523, 548, 550, 554, 619, 626, 638, 645], "ζ = 1/2": [36, 36, 43, 43, 50, 50, 60, 60, 66, 66, 75, 75, 101, 101, 108, 108, 118, 118, 125, 125, 132, 132, 134, 134, 142, 142, 162, 162, 173, 173, 210, 210, 212, 212, 252, 252, 302, 302, 305, 305, 305, 305, 345, 345, 377, 377, 459, 459, 477, 477, 492, 492, 539, 539, 552, 552, 622, 622, 644, 644]}, "(0, 0, ζ)": {"ζ = 0": [0, 0, 0, 30, 48, 48, 51, 60, 60, 71, 71, 71, 80, 85, 87, 87, 101, 101, 120, 123, 126, 128, 151, 161, 161, 162, 166, 175, 179, 179, 181, 201, 224, 224, 237, 237, 264, 270, 270, 280, 316, 324, 361, 361, 392, 425, 459, 467, 467, 477, 487, 495, 506, 506, 558, 612, 612, 627, 634, 634], "ζ = 1/4*": [26, 26, 36, 43, 50, 50, 51, 58, 58, 67, 75, 75, 78, 78, 89, 94, 111, 111, 121, 123, 128, 129, 142, 154, 156, 156, 158, 164, 178, 178, 199, 205, 212, 212, 232, 232, 271, 280, 285, 285, 333, 346, 364, 364, 378, 433, 443, 468, 468, 476, 478, 488, 502, 502, 578, 614, 614, 619, 630, 630], "ζ = 1/2": [39, 39, 45, 45, 49, 49, 56, 56, 58, 58, 77, 77, 77, 77, 109, 109, 116, 116, 120, 120, 129, 129, 136, 136, 148, 148, 158, 158, 176, 176, 206, 206, 212, 212, 222, 222, 278, 278, 296, 296, 355, 355, 368, 368, 400, 400, 453, 453, 473, 473, 483, 483, 494, 494, 602, 602, 616, 616, 626, 626]}}, "density_of_states": {"bin_width_cm-1": 40, "percent_of_modes": [4, 17, 10, 13, 9, 7, 2, 6, 5, 4, 2, 5, 5, 4, 1, 4, 2]}, "mean_frequency_cm-1": 253, "mean_frequency_by_element_cm-1": {"Bi": 107, "O": 351}, "debye_temperature_of_the_mean_frequency_K": 486, "widest_gap_cm-1": 11, "branch_groups": [{"branches": 36, "range_cm-1": [0, 252], "kinetic_energy_percent": {"Bi": 64, "O": 36}}, {"branches": 24, "range_cm-1": [263, 653], "kinetic_energy_percent": {"O": 96}}], "zero_point_energy_meV_per_atom": 47.1, "vibrational_free_energy_meV_per_atom": {"50 K": 46, "100 K": 42, "200 K": 25, "298 K": -2, "600 K": -123, "1000 K": -341}, "vibrational_entropy_J_per_K_mol_atoms": {"50 K": 4.6, "100 K": 11.3, "200 K": 22.0, "298 K": 29.9, "600 K": 45.9, "1000 K": 58.2}, "isochoric_heat_capacity_J_per_K_mol_atoms": {"50 K": 6.9, "100 K": 12.5, "200 K": 18.5, "298 K": 21.2, "600 K": 23.8, "1000 K": 24.5}, "isochoric_specific_heat_at_298_K_J_per_g_K": 0.228, "mean_on_site_force_constant_N_per_m": {"Bi": 224, "O": 143}, "rms_displacement_along_one_axis_at_298_K_Å": {"Bi": 0.095, "O": 0.123}, "rms_displacement_along_one_axis_at_0_K_Å": {"Bi": 0.033, "O": 0.066}, "rms_displacement_by_axis_at_298_K_Å": {"Bi": {"c": 0.094, "perpendicular to c": 0.096}, "O": {"c": 0.116, "perpendicular to c": 0.126}}}, "measured": ["Measured on Bi2O3 (α, P21/c): Debye temperature 316 K.", "Measured on Bi2O3 (P21/c): heat capacity 27.2 cal/(mol K), or 22.8 J/(K·mol of atoms) (298 K).", "Measured on Bi2O3 (monoclinic, P21/c): heat capacity 113.5 J/(mol K) (298 K).", "Measured on Bi2O3 (P21/c): heat capacity 114 J/(mol K) (298.15 K, evaluated compilation).", "Measured on Bi2O3 (P21/c): standard entropy 152 J/(mol K) (298.15 K, evaluated compilation).", "Measured on Bi2O3 (P21/c): standard entropy 151.5 J/(mol K) (298.15 K).", "Measured on Bi2O3 (P21/c): standard entropy 152 J/(mol K), or 30.3 J/(K·mol of atoms) (298.15 K, evaluated compilation)."], "structure": {"cell": {"a": 7.851, "c": 5.637}, "sites": [["Bi", "8e", 0.0271, 0.2586, 0.243], ["O", "4d", 0, 0.5, 0.4018], ["O", "8e", 0.1794, 0.2111, 0.5467]], "relaxed_in": "r²SCAN", "starting_structure": "a measured one from the Crystallography Open Database"}, "ground_state": {"method": "r²SCAN", "program": "dft", "energy_above_hull_meV_per_atom": 8, "magnetic_order": "none"}, "notes_on_the_results": {"notes": ["The zone's boundary is listed only where a wave doubles the cell. The softest mode there has 90% of its kinetic energy on Bi and 10% on O, and moves the atoms mostly perpendicular to c. O moves furthest.", "The remaining notes are on the crystal's structure and ground state.", "The crystal lies 8 meV per atom above another structure of this formula, a measured one (COD 1526458) in space group P2_1/c.", "Without spin–orbit coupling, a wide gap in r²SCAN of an oxide of Bi is typically within about 10% of the measured edge of absorption."]}, "run_times": {"this_property": ["r²SCAN single point (20 atoms, 64 k-points): 28 s on 4 vCPUs (AMD EPYC).", "r²SCAN single point, 70 runs: from 10 s (20 atoms, 64 k-points) to 80 s (40 atoms, 32 k-points) on 16 vCPUs, summing to 40 min.", "r²SCAN DFPT permittivity and Born charges with their ground state (20 atoms, 48 k-points, further k-points of its own for the field's response): 30 s on 16 vCPUs (AMD EPYC).", "phonopy, phonon spectrum and thermal properties from given force constants (20 atoms): 3 s on 4 vCPUs (AMD EPYC).", "phonopy, phonon density of states from given force constants (20 atoms): 2 s on 4 vCPUs (AMD EPYC).", "phonopy, phonon dispersion from given force constants (20 atoms): 2 s on 4 vCPUs (AMD EPYC).", "Together these used 11 vCPU-hours."]}}